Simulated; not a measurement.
{"formula": "HgGa4P4Se", "space_group": "R3m", "property": "point defect", "of": {"defect": "O on P's site", "site": ["P", "3a", 0, 0, 0.0494]}, "method": {"name": "HSE06 supercell at one k-point, with the atoms held where r²SCAN left them after a search in PBEsol, and corrected for its size", "program": "VASP 6.6.1, with our DFT code for the band gap and the permittivities, and pydefect 0.10.1 for the correction"}, "notes": ["Only the nearest neighbours are listed, so longer bonds may be left out.", "The remaining notes are on the crystal's structure and ground state.", "With spin–orbit coupling a gap in r²SCAN is usually too narrow, so it needn't be nearer the real one than the gap without."], "caution": "The crystal's structure or ground state is in some doubt; see the notes after the results.", "structure": {"cell": {"a": 3.904, "c": 49.27}, "sites": [["Hg", "3a", 0, 0, 0], ["Ga", "3a", 0, 0, 0.1919], ["Ga", "3a", 0, 0, 0.398], ["Ga", "3a", 0, 0, 0.5885], ["Ga", "3a", 0, 0, 0.795], ["P", "3a", 0, 0, 0.0494], ["P", "3a", 0, 0, 0.2399], ["P", "3a", 0, 0, 0.4461], ["P", "3a", 0, 0, 0.843], ["Se", "3a", 0, 0, 0.6374]], "relaxed_in": "r²SCAN", "starting_structure": "a calculated one, made by putting other elements into a structure from the Materials Project or the Crystallography Open Database and relaxing it with the learned potential PET-OMat"}, "values": {"host_band_gap_eV": 1.63, "stable_charges": [1, -1], "transition_levels": [{"charges": "+1/-1", "above_valence_band_eV": 0.87, "below_conduction_band_eV": 0.77}]}, "ground_state": {"method": "r²SCAN", "program": "our DFT code", "energy_above_hull_meV_per_atom": 29, "magnetic_order": "none"}, "notes_on_the_results": {"notes": ["Charges from +1 to −1 were calculated, in a supercell of 70 atoms whose images lie 10.3 Å apart. There, at one mean-value k-point, away from Γ, VASP relaxed 13 defect structures with PBEsol, and then, with r²SCAN, the best at each charge that the defect held. A relaxation stops, often at its first step in the second functional, once it is predicted to gain under 4 meV more in the first or 8 meV in the second, and that gain is counted. One that runs out of steps may have up to 50 meV left. The size correction (after Kumagai and Oba) uses a static permittivity of 12.9 to 14.5 by axis. Of three sites it is on the one that is lowest at a charge of +1, by 0.29 and 0.35 eV in PBEsol. Its other charges were started only there, and on another site its levels may differ. Of the four sites that P has, only three were calculated.", "VASP then ran HSE06 on three of the defect's structures and on the perfect cell, with the atoms held. Those are the states that were stable in r²SCAN or might become so, and the hybrid hasn't tested any other charge. The valence-band top is the perfect cell's highest level, moved by r²SCAN's step from its k-point to the true top, and the gap of 1.6 eV is HSE06's by our DFT code. These values leave out spin–orbit coupling, which narrows the ground state's gap by 0.11 eV.", "As the Fermi level rises through the gap, the defect's charge goes from +1 to −1. (+1/−1) lies 0.87 eV above the valence-band top and 0.77 eV below the conduction-band bottom. It takes more than one electron at once (negative U), and there the charge 0 lies 0.61 eV higher.", "Counting from the valence-band top, the study from r²SCAN's energies, in the same gap, has (+1/−1) at 0.67 eV.", "At a charge of +1, it has 3 Ga at 2.02 Å, where P had 3 Ga at 2.38 Å and 1 Hg at 2.43 Å (of which 1 Hg is now 4.07 Å away), and lies 0.5 Å off the site, and one Hg atom has moved 1.2 Å away from the defect's site. At a charge of −1, it has 3 Ga at 1.96 to 2.12 Å, where P had 3 Ga at 2.38 Å and 1 Hg at 2.43 Å (of which 1 Hg is now 2.83 Å away), and lies 0.8 Å off the site, and one Hg atom has moved 1.0 Å off its site.", "The remaining notes are on the crystal's structure and ground state.", "Without spin–orbit coupling, a narrow gap in r²SCAN of a compound of Sb, Te, Hg or Tl can be too wide as well as too narrow."], "on_the_method": {"known_error": "Twenty donors' levels were 0.13 eV from measured ones on average, but the eight deeper than 0.1 eV were 0.3 off and the worst 1.2."}}, "run_times": {"this_property": ["Our DFT code, r²SCAN single point (10 atoms, 49 k-points): 11 s on 4 vCPUs (AMD EPYC).", "Our DFT code, HSE06 single point with band energies (10 atoms, 100 k-points, bands at 2 k-points): 40 min on 16 vCPUs (AMD EPYC).", "Our DFT code, r²SCAN single point with band energies (10 atoms, 121 k-points, bands at 4 k-points): 13 s on 4 vCPUs (AMD EPYC).", "Our DFT code, r²SCAN DFPT Γ-point phonons, permittivity and Born charges with their ground state (10 atoms, 128 k-points, 1,024-point k-mesh for the density and further k-points of its own for the field's response): 2.3 min on 16 vCPUs (AMD EPYC).", "pydefect, finite-size charge corrections, 14 runs: 2 to 3 s each on 4 vCPUs, summing to 32 s.", "Its runs, timed or not, include those on the perfect crystal, and the semilocal search for the defect's structures."]}}